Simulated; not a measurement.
{"fragment": "SiI2", "formula": "SiI2", "face": "tetragonal WSi₂(112)", "about": "Part of a network of reactions for the thermal atomic layer deposition of WSi2 on itself. The slab was cut from the crystal at rev-vdW-DF2's lattice (a = 3.226, c = 7.858 Å), and is 8.4 Å thick, with its lowest 57% of atoms held and Si outermost. In rev-vdW-DF2 it had the lowest surface energy of 19 endings of 9 low-index faces that aren't polar, each in its smallest cell, at chemical potentials midway between those of the film's equilibria with its two neighbouring solids. In rev-vdW-DF2's tests of this slab with Cl, CO and an adatom, a finer k-mesh than the energies' moved an energy of adsorption by up to 0.005 eV (0.3%), a wider cell (where the site was the same) by 0.04 eV (2.4%), and more held layers by 0.09 eV (5.5%), where the percentages are of those energies' mean size. Its outer atoms shift off their symmetric places, in patterns that lie within 0.02 eV a cell of one another. The film is taken to be this form of the crystal, though it may grow in another, or be amorphous.", "method": "Plane-wave PAW DFT. rev-vdW-DF2 made the structures and vibrations, from starts that learned potentials proposed, and r²SCAN+rVV10, optB88-vdW and RPBE are single points on those structures. optB88-vdW is close kin to rev-vdW-DF2, so their agreement shows little, and RPBE has no dispersion, so it binds large fragments too weakly. A star marks what is adsorbed. Each fragment is alone in its cell on a clean face, where a film that grows is crowded and rough. Energies are electronic, with no zero-point energy unless they say so. The slab is W24Si60, with its lowest 48 atoms held, in a cell of 1.24 nm² by 25 Å, with a dipole correction. Its k-mesh is 2×2 shifted for structures and 3×3 for energies, which are extrapolated from a Gaussian smearing of 0.2 eV. Each energy had a search for lower electronic states. rev-vdW-DF2's also tested for a magnet, and the other methods have spin only where it found one. Free molecules and solids were relaxed in rev-vdW-DF2 too, in cells and meshes of their own, and each method has one cutoff for them and the slab. Atoms count as bonded within 1.22 times the sum of their covalent radii plus 0.1 Å, and hollows of different stacking aren't told apart. Wavenumbers are with the slab held still, so by the reduced mass the stretch of a bond to one of its atoms is too low, by up to about half where that atom is much the lighter.", "search": "The learned potential PET-MAD relaxed 112 starts, which were made by docking it at random sites. It then tried 64 changes to the lowest. Another learned potential relaxed 144 more starts. DFT relaxed 5 of the proposed structures.", "known_errors": ["Against 9 binding energies of H, O and small molecules on Ru, Rh and Ir, derived from measurements, the mean absolute error was 0.33 eV (29% of the mean size) in rev-vdW-DF2, 0.49 (43%) in r²SCAN+rVV10, 0.33 (29%) in optB88-vdW and 0.29 (25%) in RPBE. In rev-vdW-DF2, all of them were too strong. RPBE's error is mostly that of NH₃ and two alkanes, which it binds too weakly or not at all. In rev-vdW-DF2, 7 differences between them of over 0.2 eV (0.61 on average) were 25% off, and 100% had the right sign. So rev-vdW-DF2 missed our pass mark (0.2 eV and 25%, with differences under 50% off and 85% right in sign). Trends between faces are barely tested. No measured case had a halogen, a precursor or a large ligand, or was on Mo or a compound.", "A random 75 early fragments were searched again, about three times as hard and from another seed. In rev-vdW-DF2 that found a state over 0.1 eV lower (3% of a mean formation energy) in 6 of them, by at most 0.8 eV. The larger ones among them had had about 50 to 65 starts on PET-MAD, where later ones have 112."], "first_starts_that_became_something_else_on_PET-MAD": {"SiI* + I*": 31, "2 I* + Si*": 26}, "adsorption_energy_eV": {"reaction": "SiI2(g) → SiI2*", "rev-vdW-DF2": -2.47, "r²SCAN+rVV10": -2.84, "optB88-vdW": -2.43, "RPBE": -1.52, "range": "1.32 eV, 57% of their mean size (0.41 eV without RPBE)", "signs": "agree"}, "formation_energy_eV": {"reaction": "2 HI(g) + SiH4(g) → SiI2* + 3 H2(g)", "rev-vdW-DF2": -2.56, "r²SCAN+rVV10": -2.66, "optB88-vdW": -2.56, "RPBE": -1.55, "range": "1.11 eV, 48% of their mean size (0.10 eV without RPBE)", "signs": "agree"}, "desorption": {"about": "Whole, by detailed balance with an ideal gas, assuming that every collision sticks with no barrier, on 15 sites a nm². It may react sooner. The adsorbate's atoms vibrate harmonically on a rigid slab, with imaginary modes and those under 50 cm⁻¹ raised to that, which understates the entropy of what is loosely bound.", "°C": [200, 300, 400], "rev-vdW-DF2_zero_point_change_on_adsorbing_eV": 0.04, "free_energy_of_adsorption_at_10_Pa_eV": {"rev-vdW-DF2": [-1.08, -0.81, -0.54], "r²SCAN+rVV10": [-1.45, -1.18, -0.91], "optB88-vdW": [-1.05, -0.77, -0.5], "RPBE": [-0.13, 0.14, 0.41]}, "log10_rate_constant_per_s": {"rev-vdW-DF2": [-7.8, -3.4, -0.4], "r²SCAN+rVV10": [-11.8, -6.7, -3.2], "optB88-vdW": [-7.5, -3.1, -0.1], "RPBE": [2.3, 4.9, 6.7], "range": [14.1, 11.6, 9.9], "range_without_RPBE": [4.3, 3.6, 3.1]}}, "in_rev-vdW-DF2": {"bonded": "Si to 1 Si and 1 W", "bonds_to_the_slab_Å": {"Si2–Si(s)": [2.27], "Si2–W(s)": [2.56]}, "own_bonds_Å": {"I1–Si2": 2.52, "Si2–I3": 2.5}, "bader_charge_e": -0.11, "bader_charges_e": {"I1": -0.43, "Si2": 0.76, "I3": -0.45}, "work_function_eV": {"clean": 4.63, "with_it": 4.84}, "d_band_centre_of_the_bonded_atoms_when_clean_eV": -0.31, "largest_move_of_a_slab_atom_Å": 0.25, "wavenumbers_cm-1": "21 30 33 57 66 111 255 334 399", "poses_and_their_eV_above_it_on_the_structures_mesh": [["Si to 1 Si and 1 W", 0.0], ["Si to 2 Si", 0.15]], "structure_Å": "I1 0.00 0.00 2.84; Si2 -1.79 0.96 1.35; I3 -3.19 2.43 2.80; W(s) -1.40 1.35 -1.15; Si(s) -2.92 -0.58 0.11"}, "doubts": ["Some of these results are doubtful; see the notes after them."], "notes_on_the_results": {"doubts": ["It has a pose 0.14 eV lower in rev-vdW-DF2 that counts as broken, though its I–Si distance is only 3.29 Å, so its energy depends on where a bond is taken to end.", "In DFT 2 of its 5 starts didn't stay whole, and the lowest of those became SiI* + I*, so this minimum may be a high and short-lived one, whose energy is no guide to how strongly the face binds it."]}, "run_times": ["a search for a fragment's poses with the learned potential PET-MAD (87 atoms): 352 s on 16 vCPUs (AMD EPYC).", "relaxations with a learned potential, and not DFT (87 atoms): 13 s on one shared H100.", "rev-vdW-DF2 relaxation of a slab, 6 runs (84 to 87 atoms): 26 to 200 s each on 16 vCPUs (AMD EPYC, Intel Xeon).", "rev-vdW-DF2 single point on a slab, with a search for lower electronic states, 3 runs (84 to 87 atoms): 16 to 186 s each on 16 vCPUs (AMD EPYC).", "r²SCAN+rVV10 single point on a slab, with a search for lower electronic states, 2 runs (84 to 87 atoms): 82 to 287 s each on 16 vCPUs (AMD EPYC, Intel Xeon).", "optB88-vdW single point on a slab, with a search for lower electronic states, 2 runs (84 to 87 atoms): 29 to 41 s each on 16 vCPUs (AMD EPYC).", "RPBE single point on a slab, with a search for lower electronic states, 2 runs (84 to 87 atoms): 19 to 25 s each on 16 vCPUs (AMD EPYC).", "rev-vdW-DF2 force constants of an adsorbate by finite differences in the DFT code (87 atoms): 177 s on 16 vCPUs (AMD EPYC)."]}